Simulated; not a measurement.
{"material": "amorphous SiO₂/largely crystalline HfO₂ with an oxide layer of 75% Ta and 25% In", "family": "dipole layers between amorphous silica and largely crystalline hafnia", "design": {"dopant": "In", "codopant": "Ta", "share": 75}, "added_cations_1e14_per_cm2": {"In": 1.81, "Ta": 5.44}, "method": "Learned potentials made this structure. NEP89 quenched the two films, and PET-MAD relaxed them, and then, with every mass set to 25 u, melted the middle of the stack at 5000 K, held it at 3200 K for 4.5 ps, cooled it to 1400 K in 9 ps and then to 100 K, and relaxed it. r²SCAN at 500 eV (PAW, Γ point, dipole correction) then relaxed it for up to 12 steps, towards 0.12 eV/Å. Atoms tagged 0 stayed where the potentials put them, and those tagged 2 moved as one body. The undoped stacks' and crystalline oxides' values were calculated beforehand in the DFT code, with the same PAW files. A threshold shift is the vacuum step of a blank, which is the same stack with a layer of HfO₂, less this stack's.", "check_against_measurements": "This method missed its check: for six elements, differences between mean shifts were 0.32 V off, where 0.25 was allowed and predicting no change gives 0.44. That supports a large change's direction, and not its size. The other quantities are unchecked. No measured shift was compared for In.", "limits": "There is no silicon channel, gate metal or fixed charge, and the layer was put at the interface by hand. The potentials have no explicit long-range electrostatics. PET-MAD's energies favour large dipoles more than r²SCAN's do, so it probably exaggerates differences between layers. The slab's free faces can set its gap. The melt's height is fixed by an assumed volume for each oxide, which the added thickness mostly repeats.", "note": "This is one small glass. Its step scatters from glass to glass by 0.6 to 1.2 V, depending on the layer, so only the mean of many is a prediction. A state's shares are as the DFT code divides it among the atoms, and another division would give other shares.", "zero_of_the_shifts": "The blank only adds HfO₂ to HfO₂, which should shift nothing, yet its vacuum step lies 0.26 ± 0.05 V from that of the stack with no layer, for an unknown cause. So the zero of these shifts is unsure by about that much, and those from the blank were mostly more negative than the measured ones. This layer's mean shift is negative from the blank and positive from the stack with no layer, so the calculation doesn't show which way it moves a threshold.", "threshold_shift_of_all_cells_V": {"mean": -0.148, "standard_error": 0.063, "cells": 125, "mean_from_the_stack_with_no_layer": 0.108}, "r2SCAN": {"vacuum_step_hafnia_less_silica_eV": -1.347, "slab_gap_eV": 3.54, "highest_filled_state_shares": {"O": 0.95, "Si": 0.0, "Hf": 0.05, "Ta": 0.0, "In": 0.0}, "lowest_empty_state_shares": {"O": 0.46, "Si": 0.01, "Hf": 0.02, "Ta": 0.24, "In": 0.28}, "threshold_shift_V": -0.349, "largest_force_left_eV_per_angstrom": 0.083, "dopants": {"In": {"effective_coordination_number": 4.11, "oxygen_bond_angstrom": 2.101, "share_of_its_oxygens_on_Si": 0.11, "share_of_its_oxygens_on_Hf": 0.44}, "Ta": {"effective_coordination_number": 4.59, "oxygen_bond_angstrom": 1.901, "share_of_its_oxygens_on_Si": 0.08, "share_of_its_oxygens_on_Hf": 0.56}}, "Si_O_Si_bridges": 46, "oxygens_on_one_Si": 4, "O_O_bonds": 0}, "structure_from_the_learned_potentials": {"cell_angstrom": [10.5, 10.5, 30.0], "elements": "O O O O O Si Si O O O O O O O Si O O Si O O O Si Si Si Si O O Si O O O Si O Si O O O O O O O Si O O O Si O Si O O Si Si O O Si O Si O O Si Si O O O Si O Si O O Si O Si O O O O Hf Hf O Hf Hf O O O O O O O O Hf O O Hf Hf O Hf O Hf Hf O O O Hf O Hf Hf O Hf O Hf O O O O Hf O Hf Hf O Hf O Hf O Hf O O O O O O O O O O O O O O O Hf Hf Hf O O O O O O O O O O Ta O O O O O Ta O In O Ta Ta O Ta In O O Ta", "tags": "00010000110000011110000101110100111110010010011010111110110100111001111021121221221111122221212221111121122211212212122211121112221211222121211211111111111111111111111111", "positions_angstrom": [[8.595, 2.858, 5.388], [7.49, 2.323, 7.698], [4.572, 2.184, 7.982], [4.156, 6.143, 12.207], [8.938, 7.068, 8.639], [7.246, 3.088, 6.289], [4.482, 1.883, 6.393], [7.182, 4.684, 6.572], [8.571, 2.94, 11.775], [4.541, 10.393, 9.882], [0.291, 10.341, 8.052], [3.583, 8.041, 5.936], [9.866, 8.601, 6.346], [5.073, 6.066, 6.5], [10.054, 2.414, 5.99], [10.318, 4.574, 11.602], [2.393, 4.205, 12.328], [4.05, 2.915, 9.37], [2.635, 2.229, 9.827], [5.875, 2.416, 5.709], [7.478, 7.368, 6.538], [3.532, 6.531, 6.54], [8.811, 2.454, 8.62], [3.935, 7.727, 12.009], [6.568, 6.095, 7.075], [8.829, 3.853, 9.407], [1.959, 10.294, 10.408], [2.198, 1.284, 11.062], [2.935, 6.519, 8.061], [3.759, 4.513, 9.521], [10.207, 0.818, 5.652], [3.209, 9.513, 6.524], [0.246, 8.894, 12.676], [9.454, 9.594, 12.058], [9.293, 0.598, 12.587], [3.59, 1.1, 11.981], [9.017, 1.165, 9.546], [2.65, 5.409, 5.726], [6.499, 6.269, 8.696], [5.206, 2.418, 10.449], [4.184, 0.282, 6.148], [2.167, 3.931, 6.267], [1.496, 5.768, 10.23], [8.343, 9.506, 8.165], [10.048, 2.59, 7.6], [7.663, 6.807, 9.69], [5.702, 3.97, 13.51], [9.527, 10.202, 9.062], [8.054, 5.739, 10.88], [0.786, 3.398, 5.564], [1.276, 7.905, 13.389], [9.859, 2.105, 12.444], [9.688, 9.419, 10.456], [3.384, 8.099, 10.525], [1.262, 5.217, 11.763], [2.064, 4.099, 7.902], [3.209, 9.5, 9.709], [2.851, 8.306, 13.127], [1.741, 9.798, 5.928], [8.871, 4.317, 10.945], [8.673, 8.107, 7.37], [3.147, 9.31, 8.126], [1.096, 6.417, 12.827], [5.342, 8.447, 12.293], [6.674, 9.068, 11.646], [3.262, 2.797, 5.863], [2.335, 5.307, 8.972], [7.04, 8.166, 10.333], [6.346, 0.185, 11.552], [4.978, 0.922, 11.059], [8.037, 8.929, 12.528], [0.245, 10.005, 6.462], [3.944, 2.735, 24.545], [4.971, 8.104, 18.989], [7.766, 6.114, 20.449], [1.502, 2.734, 24.606], [6.074, 2.622, 19.006], [2.652, 4.484, 24.18], [9.152, 7.983, 22.591], [9.978, 1.877, 15.648], [0.063, 6.233, 23.081], [9.193, 9.739, 24.542], [5.077, 6.317, 20.893], [0.61, 9.575, 17.323], [8.255, 3.596, 15.838], [5.092, 9.789, 20.916], [10.189, 9.472, 20.845], [9.192, 2.738, 24.544], [6.751, 2.736, 24.599], [2.651, 0.983, 24.179], [6.432, 0.986, 22.781], [10.297, 6.211, 20.987], [7.898, 4.485, 24.173], [3.768, 4.565, 20.468], [1.502, 9.732, 24.604], [0.065, 2.735, 23.076], [9.154, 0.992, 22.588], [1.123, 2.973, 19.044], [3.426, 1.029, 20.529], [4.606, 0.93, 18.894], [2.558, 6.255, 20.904], [10.399, 2.984, 20.783], [2.651, 7.982, 24.182], [3.258, 8.261, 16.517], [0.992, 9.575, 19.363], [5.313, 6.236, 23.071], [6.428, 4.486, 22.782], [7.898, 7.985, 24.174], [3.601, 0.395, 15.968], [1.158, 6.273, 19.455], [3.904, 0.986, 22.594], [5.496, 6.436, 17.074], [6.752, 6.236, 24.597], [3.945, 9.738, 24.551], [8.941, 7.835, 20.502], [3.903, 7.99, 22.594], [3.684, 7.993, 20.523], [7.901, 0.986, 24.171], [1.18, 0.985, 22.79], [0.067, 9.733, 23.075], [7.873, 3.548, 19.064], [8.991, 4.42, 20.506], [2.29, 4.717, 18.937], [5.314, 2.735, 23.073], [5.24, 4.57, 19.032], [1.581, 0.976, 19.257], [5.747, 8.522, 14.952], [1.178, 4.486, 22.794], [1.504, 6.233, 24.612], [3.947, 6.236, 24.548], [7.126, 0.911, 19.483], [6.752, 9.736, 24.599], [7.407, 8.559, 19.466], [2.531, 9.704, 20.765], [9.149, 4.492, 22.589], [3.9, 4.49, 22.592], [9.193, 6.235, 24.553], [5.141, 2.724, 20.85], [1.18, 7.98, 22.793], [1.95, 9.745, 15.897], [5.313, 9.736, 23.076], [6.216, 6.412, 19.031], [2.613, 2.862, 20.58], [6.429, 7.987, 22.783], [10.165, 5.804, 16.397], [8.383, 8.6, 15.633], [10.126, 7.703, 18.825], [3.47, 3.181, 14.719], [6.233, 9.945, 17.253], [6.266, 0.805, 14.485], [10.222, 4.79, 18.911], [10.016, 2.767, 13.891], [7.038, 9.914, 15.579], [5.565, 2.638, 16.864], [3.79, 5.895, 14.79], [7.84, 5.912, 17.798], [2.194, 7.941, 19.035], [1.017, 8.136, 14.972], [6.066, 9.931, 19.177], [2.532, 2.66, 17.463], [9.937, 7.85, 16.613], [0.978, 0.754, 15.134], [4.61, 7.312, 15.781], [3.785, 2.194, 16.275], [0.821, 1.86, 11.699], [9.034, 4.623, 17.249], [6.693, 2.734, 14.867], [8.43, 0.758, 15.917], [10.3, 2.873, 17.369], [3.967, 4.619, 13.432]]}, "structure_after_r2SCAN": {"cell_angstrom": [10.5, 10.5, 30.0], "elements": "O O O O O Si Si O O O O O O O Si O O Si O O O Si Si Si Si O O Si O O O Si O Si O O O O O O O Si O O O Si O Si O O Si Si O O Si O Si O O Si Si O O O Si O Si O O Si O Si O O O O Hf Hf O Hf Hf O O O O O O O O Hf O O Hf Hf O Hf O Hf Hf O O O Hf O Hf Hf O Hf O Hf O O O O Hf O Hf Hf O Hf O Hf O Hf O O O O O O O O O O O O O O O Hf Hf Hf O O O O O O O O O O Ta O O O O O Ta O In O Ta Ta O Ta In O O Ta", "tags": "00010000110000011110000101110100111110010010011010111110110100111001111021121221221111122221212221111121122211212212122211121112221211222121211211111111111111111111111111", "positions_angstrom": [[8.595, 2.858, 5.388], [7.49, 2.323, 7.698], [4.572, 2.184, 7.982], [4.204, 6.14, 12.203], [8.938, 7.068, 8.639], [7.246, 3.088, 6.289], [4.482, 1.883, 6.393], [7.182, 4.684, 6.572], [8.656, 2.93, 11.781], [4.59, 10.387, 9.872], [0.291, 10.341, 8.052], [3.583, 8.041, 5.936], [9.866, 8.601, 6.346], [5.073, 6.066, 6.5], [10.054, 2.414, 5.99], [10.369, 4.616, 11.631], [2.462, 4.207, 12.401], [4.07, 2.915, 9.373], [2.665, 2.224, 9.845], [5.875, 2.416, 5.709], [7.478, 7.368, 6.538], [3.532, 6.531, 6.54], [8.811, 2.454, 8.62], [3.996, 7.722, 12.003], [6.568, 6.095, 7.075], [8.872, 3.844, 9.422], [2.014, 10.279, 10.421], [2.247, 1.267, 11.077], [2.935, 6.519, 8.061], [3.774, 4.51, 9.504], [10.207, 0.818, 5.652], [3.209, 9.513, 6.524], [0.29, 8.848, 12.659], [9.504, 9.578, 12.063], [9.373, 0.576, 12.621], [3.645, 1.079, 11.982], [9.012, 1.162, 9.54], [2.65, 5.409, 5.726], [6.499, 6.269, 8.696], [5.237, 2.414, 10.443], [4.184, 0.282, 6.148], [2.167, 3.931, 6.267], [1.565, 5.767, 10.278], [8.343, 9.506, 8.165], [10.048, 2.59, 7.6], [7.673, 6.789, 9.695], [5.804, 3.977, 13.538], [9.527, 10.202, 9.062], [8.084, 5.721, 10.877], [0.786, 3.398, 5.564], [1.352, 7.926, 13.412], [9.922, 2.089, 12.472], [9.714, 9.427, 10.457], [3.469, 8.09, 10.512], [1.335, 5.218, 11.822], [2.064, 4.099, 7.902], [3.259, 9.49, 9.707], [2.913, 8.329, 13.1], [1.741, 9.798, 5.928], [8.936, 4.316, 10.958], [8.673, 8.107, 7.37], [3.147, 9.31, 8.126], [1.187, 6.41, 12.907], [5.4, 8.435, 12.328], [6.72, 9.058, 11.661], [3.262, 2.797, 5.863], [2.335, 5.307, 8.972], [7.066, 8.151, 10.348], [6.388, 0.173, 11.561], [5.027, 0.914, 11.05], [8.086, 8.92, 12.539], [0.245, 10.005, 6.462], [4.116, 2.914, 24.646], [5.155, 8.271, 19.084], [7.946, 6.293, 20.518], [1.674, 2.913, 24.706], [6.248, 2.798, 19.081], [2.823, 4.663, 24.281], [9.323, 8.162, 22.692], [10.116, 2.029, 15.722], [0.235, 6.412, 23.182], [9.364, 9.918, 24.642], [5.253, 6.488, 20.99], [0.849, 9.691, 17.398], [8.43, 3.763, 15.919], [5.265, 9.976, 21.007], [10.381, 9.635, 20.943], [9.363, 2.917, 24.644], [6.922, 2.915, 24.699], [2.822, 1.162, 24.28], [6.603, 1.165, 22.881], [10.474, 6.389, 21.09], [8.069, 4.664, 24.273], [3.936, 4.73, 20.568], [1.674, 9.911, 24.705], [0.237, 2.914, 23.176], [9.326, 1.171, 22.688], [1.288, 3.142, 19.151], [3.598, 1.203, 20.626], [4.77, 1.104, 18.97], [2.733, 6.426, 21.006], [10.572, 3.17, 20.884], [2.822, 8.161, 24.282], [3.404, 8.346, 16.494], [1.176, 9.749, 19.46], [5.485, 6.415, 23.172], [6.599, 4.665, 22.882], [8.07, 8.164, 24.274], [3.727, 0.508, 16.085], [1.34, 6.446, 19.559], [4.075, 1.165, 22.694], [5.649, 6.599, 17.163], [6.923, 6.415, 24.698], [4.116, 9.917, 24.652], [9.116, 8.014, 20.606], [4.074, 8.169, 22.695], [3.861, 8.165, 20.619], [8.072, 1.165, 24.272], [1.351, 1.164, 22.89], [0.238, 9.912, 23.175], [8.046, 3.717, 19.162], [9.17, 4.604, 20.606], [2.462, 4.886, 19.046], [5.485, 2.914, 23.173], [5.404, 4.744, 19.123], [1.741, 1.152, 19.367], [5.943, 8.615, 15.0], [1.349, 4.665, 22.895], [1.676, 6.412, 24.712], [4.118, 6.415, 24.648], [7.3, 1.091, 19.537], [6.924, 9.915, 24.7], [7.593, 8.773, 19.601], [2.707, 9.877, 20.858], [9.32, 4.67, 22.689], [4.072, 4.669, 22.692], [9.364, 6.414, 24.653], [5.317, 2.896, 20.935], [1.351, 8.159, 22.893], [2.096, 9.856, 15.901], [5.484, 9.916, 23.176], [6.383, 6.573, 19.119], [2.782, 3.033, 20.688], [6.601, 8.166, 22.883], [10.354, 5.958, 16.489], [8.575, 8.78, 15.741], [10.295, 7.881, 18.923], [3.569, 3.287, 14.841], [6.409, 10.072, 17.332], [6.377, 0.925, 14.585], [10.389, 4.968, 19.011], [10.064, 2.786, 13.907], [7.176, 10.031, 15.65], [5.739, 2.782, 16.947], [4.026, 5.965, 14.811], [8.01, 6.073, 17.877], [2.381, 8.108, 19.137], [1.127, 8.242, 14.987], [6.232, 10.107, 19.264], [2.743, 2.815, 17.606], [10.114, 7.995, 16.725], [1.104, 0.889, 15.216], [4.786, 7.406, 15.812], [3.947, 2.306, 16.39], [0.883, 1.849, 11.73], [9.215, 4.781, 17.34], [6.884, 2.844, 14.95], [8.559, 0.929, 15.972], [10.479, 3.043, 17.446], [4.082, 4.647, 13.475]]}, "run_times": ["melt and quench of 2 cells with the learned potential PET-MAD, 64 runs (170 atoms): 2,376 to 5,275 s each on 4 vCPUs (AMD EPYC, Intel Xeon).", "r²SCAN relaxation, 128 runs (170 atoms): 103 to 959 s each on 16 vCPUs (AMD EPYC, Intel Xeon).", "HSE06 single point, 4 runs (170 atoms): 453 to 756 s each on 16 vCPUs (AMD EPYC, Intel Xeon)."]}